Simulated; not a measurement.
{"formula": "VFe3Ni12", "space_group": "P4/mmm", "property": "Bader charges", "method": {"name": "r²SCAN, with Bader's analysis of the density", "program": "our DFT code", "known_error": "In our tests on over 100 crystals, our DFT code's and VASP's mean charges of an element differed by 0.01 e in the median, and by about 0.3 e at most, in perchlorates, where our DFT code's match a calculation with all the electrons."}, "notes": ["Sites are numbered by element in the order of the structure's list, and are given only where an element's atoms differ by 0.05 e or more.", "A Bader charge is not an oxidation state: in a salt it's usually smaller, and in an alloy it also counts how the atoms share the space.", "Our own script averages the atoms' charges, and gives any maximum of the density on a bond between two like atoms of a non-metal or metalloid to those atoms.", "Electrons between the atoms, as in an electride, count as an atom's unless the density has a maximum there.", "The remaining notes are on the crystal's structure and ground state.", "r²SCAN puts the magnetic metals Cr, Fe and Co too low in energy beside many of their compounds, so one that has been made can seem unstable, most of all where that element is among its competing phases.", "r²SCAN can give a metal moments that are too large, or that the real one lacks, and can choose the wrong order."], "caution": "The crystal's structure or ground state is in some doubt; see the notes after the results.", "structure": {"cell": {"a": 3.514, "c": 14.075}, "sites": [["V", "1a", 0, 0, 0], ["Fe", "1b", 0, 0, 0.5], ["Fe", "2g", 0, 0, 0.2516], ["Ni", "1c", 0.5, 0.5, 0], ["Ni", "1d", 0.5, 0.5, 0.5], ["Ni", "2h", 0.5, 0.5, 0.2496], ["Ni", "4i", 0, 0.5, 0.1242], ["Ni", "4i", 0, 0.5, 0.3751]], "relaxed_in": "r²SCAN", "starting_structure": "a calculated one from the Alexandria database"}, "values": {"mean_charges_e": {"V": 1.16, "Fe": 0.53, "Ni": -0.23}, "charges_of_unlike_sites_e": {"Ni1": -0.39, "Ni2": -0.18, "Ni3": -0.17, "Ni4": -0.28, "Ni5": -0.18}, "mean_basin_volumes_Å3": {"V": 9.0, "Fe": 10.1, "Ni": 11.2}}, "ground_state": {"method": "r²SCAN", "program": "our DFT code", "energy_above_hull_meV_per_atom": 15, "magnetic_order": "antiferromagnetic", "kind_of_order_is_decided_in_this_method": false}, "notes_on_the_results": {"notes": ["The remaining notes are on the crystal's structure and ground state.", "The magnetic order is undecided, since the lowest states are too close to rank with confidence."]}, "run_times": {"this_property": ["Our DFT code, r²SCAN single point with Bader charges (32 atoms, 784 k-points, spin-polarised): 8.1 min on 16 vCPUs (Intel Xeon)."]}}